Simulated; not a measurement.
{"formula": "Sr3Cu2Al9", "space_group": "Immm", "property": "relaxed structure and formation energy", "method": {"name": "r²SCAN", "program": "dft", "known_error": "On alloys and other crystals with few anions or none in our tests, it missed measured formation enthalpies by 0.05 eV per atom and volumes by 1.5% on average. Its competing phases and elements may have used any of our builds. Put on one zero, their energies agreed within 0.13 meV per atom in nine of ten, but about one magnetic run in fifty ended in another state."}, "notes": ["The hull is built from a list of measured and predicted phases of these elements, in the same method. Most of those were relaxed by a learned potential and then loosely by DFT, which in a few left the potential's cell as it was.", "In our tests the cohesive energies of 22 transition metals missed by 0.4 eV per atom on average, and a compound carries its elements' errors in proportion.", "The states at the Fermi level are averaged over about 0.1 eV.", "A label such as Sr1 counts that element's sites, in the structure's order.", "The formation energy is relative to fcc Sr (ferromagnetic in r²SCAN, unlike the real metal; the moments lower that metal by about 8 meV per Sr atom), fcc Cu and fcc Al.", "Our list of phases has no other structure of this formula, so none was compared."], "values": {"formation_energy_eV_per_atom": -0.218, "energy_above_hull_meV_per_atom": 95, "cohesive_energy_eV_per_atom": 3.47, "band_gap_eV": 0.0, "states_at_fermi_level_per_eV_per_atom": 0.36, "unenhanced_sommerfeld_coefficient_mJ_per_K2_per_mol_of_atoms": 0.86, "density_g_per_cm3": 3.61, "volume_Å3_per_atom": 20.78, "magnetic_order": "none", "dimensions_of_bonding": 3, "is_polar": false, "nearest_neighbours_Å": {"Cu–Al": 2.52, "Al–Al": 2.7, "Sr–Al": 3.24}, "neighbours": {"Sr1": "12 Al (4 at 3.29 and 8 at 3.38 Å), 4 Cu at 3.65 Å and 2 Sr at 3.93 Å", "Sr2": "14 Al (10 at 3.24 to 3.29 and 4 at 3.71 to 3.77 Å), 2 Cu at 3.32 Å and 1 Sr at 3.93 Å", "Cu": "8 Al (2 at 2.52, 4 at 2.69 and 2 at 3.17 Å) and 4 Sr (2 at 3.32 and 2 at 3.65 Å)", "Al1": "4 Al at 2.73 Å, 4 Cu at 3.17 Å and 4 Sr at 3.28 Å", "Al2": "2 Cu at 2.69 Å, 5 Al at 2.70 to 3.06 Å and 4 Sr (3 at 3.29 and 1 at 3.77 Å)", "Al3": "1 Cu at 2.52 Å, 4 Al (2 at 2.70, 1 at 2.85 and 1 at 2.95 Å) and 5 Sr (2 at 3.24, 2 at 3.38 and 1 at 3.71 Å)"}, "lowest_mixture_of_other_formulas": [{"formula": "SrCu2Al5", "space_group": "Immm", "share_of_atoms": 0.571, "formation_energy_eV_per_atom": -0.324, "structure_is_from": "Alexandria"}, {"formula": "SrAl2", "space_group": "Imma", "share_of_atoms": 0.429, "formation_energy_eV_per_atom": -0.3, "structure_is_from": "the Materials Project"}], "energy_above_that_mixture_meV_per_atom": 95}, "structure": {"cell": {"a": 4.43, "b": 10.332, "c": 12.713}, "sites": [["Sr", "2a", 0, 0, 0], ["Sr", "4i", 0, 0, 0.3095], ["Cu", "4h", 0, 0.2198, 0.5], ["Al", "2d", 0.5, 0, 0.5], ["Al", "8l", 0, 0.2815, 0.1204], ["Al", "8l", 0, 0.3572, 0.3358]], "relaxed_in": "r²SCAN", "before_relaxation": {"source": "a guess, made by putting other elements into a known structure and scaling its cell", "space_group": "Immm", "cell": {"a": 4.513, "b": 9.987, "c": 12.976}, "sites": [["Sr", "2a", 0, 0, 0], ["Sr", "4i", 0, 0, 0.2954], ["Cu", "4h", 0, 0.1814, 0.5], ["Al", "2d", 0.5, 0, 0.5], ["Al", "8l", 0, 0.2822, 0.1415], ["Al", "8l", 0, 0.3657, 0.3449]]}}, "notes_on_the_results": {"notes": ["DFT reaches this structure both by itself and after a learned potential has taken the relaxation's first steps. No distortion of lower symmetry was looked for, except any that an order of spins or orbitals brings, so the crystal may be unstable against one.", "No moments survive from a start with parallel spins."]}, "run_times": {"relaxation_and_ground_state": ["The learned potential PET-MAD, first guess at the structure, which DFT may not use (14 atoms): 18 s on 4 vCPUs (AMD EPYC).", "r²SCAN single point, 3 runs (14 atoms): from 10 s to 13 s (both of those: 45 k-points, spin-polarised) on 4 vCPUs (AMD EPYC), summing to 34 s.", "r²SCAN single point, 2 runs (14 atoms): 9 s (135 k-points, spin-polarised, light settings) and 10 s (288 k-points) on 16 vCPUs (AMD EPYC).", "r²SCAN relaxation, 3 runs (14 atoms): from 10 s (72 k-points, 6 steps) to 17 s (288 k-points, 5 steps) on 16 vCPUs (AMD EPYC), summing to 38 s.", "r²SCAN single point with band energies (14 atoms, 160 k-points, bands at 135 k-points): 11 s on 16 vCPUs (AMD EPYC).", "Together these used 22 vCPU-minutes."]}}